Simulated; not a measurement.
{"formula": "Pd4Pt2Ag", "space_group": "R-3m", "property": "magnetic ground state among collinear orders", "method": {"name": "r²SCAN", "program": "dft", "known_error": "On metals with no moment on V to Ni or in an f shell in our tests, it told rightly whether a magnet has a net moment or is an antiferromagnet in 4 of 7, gave moments to 7 of 18 that have no magnetic order, and made weak magnets' moments several times too large. Its competing phases and elements may have used any of our builds. Put on one zero, their energies agreed within 0.13 meV per atom in nine of ten, but about one magnetic run in fifty ended in another state."}, "notes": ["The moments are spins alone, and a site's is that within a sphere whose radius is about 0.4 of its atom's shortest bond.", "A label such as Pd1 counts that element's sites, in the structure's order.", "The values with spin–orbit coupling rest on a further run, with no atom moved and the spins started along c. All the others leave it out."], "caution": "Some of these results are doubtful; see the notes after them.", "structure": {"cell": {"a": 2.774, "c": 48.192}, "sites": [["Pd", "6c", 0, 0, 0.1435], ["Pd", "6c", 0, 0, 0.2847], ["Pt", "6c", 0, 0, 0.4295], ["Ag", "3a", 0, 0, 0]], "relaxed_in": "r²SCAN", "starting_structure": "a calculated one from the Alexandria database"}, "values": {"magnetic_order": "ferromagnetic", "kind_of_order_is_decided_in_this_method": false, "net_moment_μB_per_formula_unit": 1.74, "magnetisation_T": 0.19, "site_moments_μB": {"Pd1": 0.4, "Pd2": 0.22, "Pt": 0.29}, "spin_polarisation_at_fermi_level_percent": -33, "with_spin_orbit": {"sizes_of_spin_moments_μB": {"Pd": 0.21, "Pt": 0.19}, "net_spin_moment_μB_per_formula_unit": 1.16}, "without_it_on_the_same_k_points": {"sizes_of_spin_moments_μB": {"Pd": {"from": 0.29, "to": 0.46}, "Pt": 0.4}, "net_spin_moment_μB_per_formula_unit": 2.22}, "list_of_orders": [{"order": "spins opposed in all of the Pd2–Pd2 pairs at 4.95 Å", "energy_meV_per_magnetic_atom": -0.3}, {"order": "parallel spins", "energy_meV_per_magnetic_atom": 0}, {"order": "no moments", "energy_meV_per_magnetic_atom": 4.4}]}, "ground_state": {"method": "r²SCAN", "program": "dft", "energy_above_hull_meV_per_atom": 22}, "notes_on_the_results": {"notes": ["By their coarse meshes of k-points, the list's energies can be several meV off.", "The polarisation is averaged over about 0.1 eV, and is negative since it favours the minority spin.", "The magnetic order is undecided, since the lowest states are too close to rank with confidence. One of them has opposed spins and no net moment, and the values are for another. DFT often gives a metal weak moments that the real one lacks, so this one's may not be real.", "This is the lowest state found from 44 collinear starts. The list's distances and energies, per Pd or Pt atom, are from rougher runs with fewer k-points, on the structure relaxed from parallel spins. With the two compared states relaxed and with the full k-points, the best other state lies 0.2 meV per Pd or Pt atom higher."]}}